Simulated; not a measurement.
{"material": "amorphous In₅₇Ge₂₆Zn₁₂Hf₅ oxide", "family": "amorphous oxide semiconductors", "design": {"base": "In", "second": "Hf", "second_percent": 5, "third": "Zn", "third_percent": 12, "fourth": "Ge", "fourth_percent": 26}, "nominal_atomic_percent": {"Ge": 10.02, "Hf": 1.93, "In": 21.97, "O": 61.46, "Zn": 4.62}, "method": "One cell of this glass, which learned potentials quenched from the melt and DFT then relaxed. One cell's values scatter about the glass's. Springs kept the hot anions from pairing. So fast a quench leaves more disorder than a real glass has, and the composition may really crystallise or unmix. VASP then calculated the cells in r²SCAN+rVV10 at one k-point, without spin. A cell counts as relaxed if no force is over 0.15 eV/Å. A learned potential proposes how the ions follow a strain or a field, and directions in which it slides are pinned. That can leave one cell's modulus a fifth too high. The moduli are Voigt's averages, an upper bound. Neighbours are counted within 1.32 times the cation's usual distance to its three nearest anions, and their means are over the cations. The mean bond length averages each kind of bond's median. The formation energy is from the elements' crystals and molecules, whose runs had their own cutoff and k-meshes, with no correction. The electrons' responses are plain r²SCAN's. The spectrum is of independent electrons on a finer mesh, with the empty bands raised by HSE06's shift. Tauc's line is fitted where α is 30,000 to 200,000 per cm, and no gap is given where it ends well below the cells' lowest transitions. The index is at 633 nm, from ε∞ in a finite field, with that spectrum's dispersion.", "check_against_measurements": {"summary": "Against measurements on dense films and bulk glasses of oxides and oxynitrides, this method's mean error, and its root-mean-square error in a change, were: density 1% low and 5% (45 cases); Young's modulus 18% low and 21% (29 cases); index 1% high and 3% (34 cases); dielectric constant κ 3% low and 37% (76 cases); Tauc gap 13% low and 23% (31 cases, and 1 with no value). Over amorphous materials of all sorts, they were 1% high and 2% for 50 bond lengths, and 1% high and 13% for 53 coordination numbers. No formation energy or thermal conductivity was compared.", "properties": {"density": {"bar": "met", "least_change_taken_as_resolved": "12%"}, "Young's modulus": {"bar": "missed, with an error in a change of 21% (23% among films), against a bar of 11% and 64% for predicting no change", "least_change_taken_as_resolved": "26%"}, "refractive index": {"bar": "missed, with an error in a change of 4.1% among films, against a bar of 3.5% and 19% for predicting no change", "least_change_taken_as_resolved": "7%"}, "dielectric constant κ": {"bar": "missed, with an error in a change of 37% (45% among films), against a bar of 15% and 90% for predicting no change", "least_change_taken_as_resolved": "57%"}, "mean bond length": {"bar": "missed, with an error in a change of 2.7% among films, against a bar of 2% and 22% for predicting no change", "least_change_taken_as_resolved": "4%"}, "mean coordination number": {"bar": "missed, with an error in a change of 13% (15% among films), against a bar of 10% and 69% for predicting no change", "least_change_taken_as_resolved": "17%"}}}, "atoms_in_the_cell": {"Ge": 10, "Hf": 2, "In": 22, "O": 61, "Zn": 4}, "density_g_per_cm3": 6.003, "youngs_modulus_gpa": 82.439, "mean_coordination": 4.842, "mean_bond_length_angstrom": 2.035, "formation_energy_ev_per_atom": -1.867, "static_dielectric_constant": 14.376, "refractive_index": 1.972, "bulk_modulus_gpa": 70.409, "shear_modulus_gpa": 31.589, "electronic_dielectric_constant": 3.722, "hse06_gap_between_levels_at_gamma_ev": 2.838, "failures": [], "structure_from_the_learned_potential": {"cubic_cell_side_angstrom": 11.069, "positions_angstrom": {"Ge": [[9.15, 5.922, 0.355], [2.054, 0.588, 4.18], [7.276, 6.381, 6.85], [1.495, 8.408, 6.947], [10.363, 1.9, 4.259], [6.219, 2.581, 7.749], [4.597, 0.526, 5.932], [6.747, 1.832, 1.757], [7.902, 9.604, 7.274], [9.388, 3.345, 1.843]], "Hf": [[6.209, 6.931, 10.822], [9.145, 6.356, 3.869]], "In": [[5.801, 8.254, 2.945], [6.416, 5.064, 2.252], [9.517, 3.364, 7.382], [1.293, 5.819, 9.277], [2.741, 0.567, 9.187], [2.061, 2.653, 1.128], [10.77, 10.922, 0.017], [8.332, 9.207, 1.1], [4.779, 9.323, 8.304], [0.556, 7.557, 1.099], [3.854, 3.246, 3.783], [3.194, 5.771, 0.87], [4.664, 10.292, 0.715], [4.915, 3.144, 10.384], [9.636, 7.51, 8.855], [1.493, 5.868, 4.27], [7.461, 11.021, 4.394], [2.888, 3.492, 7.02], [7.313, 3.483, 4.962], [10.548, 9.821, 4.781], [2.828, 8.752, 3.875], [0.392, 2.832, 9.601]], "O": [[0.379, 1.758, 0.331], [6.721, 1.743, 3.522], [5.721, 10.401, 5.321], [4.701, 3.345, 8.175], [1.189, 10.244, 3.526], [6.192, 8.762, 0.61], [7.244, 8.138, 6.553], [3.657, 2.056, 5.513], [4.762, 5.225, 10.375], [6.214, 0.58, 0.689], [6.715, 10.275, 8.377], [1.856, 2.169, 8.207], [9.902, 4.24, 0.454], [8.327, 4.215, 2.992], [4.209, 0.238, 7.627], [0.825, 1.556, 5.05], [9.984, 1.655, 8.476], [6.583, 2.084, 9.396], [9.273, 2.698, 5.376], [3.119, 8.442, 7.481], [2.86, 4.245, 2.252], [4.161, 9.586, 2.506], [9.597, 0.4, 3.781], [2.976, 4.686, 5.158], [1.812, 4.18, 10.674], [8.246, 6.13, 8.264], [0.89, 10.669, 9.438], [8.671, 10.575, 6.037], [3.497, 1.709, 10.904], [5.683, 3.209, 1.393], [2.776, 1.577, 2.904], [10.911, 4.425, 8.377], [5.059, 6.547, 1.5], [6.157, 1.729, 6.221], [7.455, 5.302, 0.337], [1.554, 7.753, 5.288], [3.818, 10.058, 10.006], [5.458, 7.519, 9.103], [9.694, 8.082, 4.42], [7.394, 9.659, 2.875], [7.483, 3.674, 7.181], [8.418, 2.014, 1.258], [2.742, 5.373, 7.887], [5.59, 4.378, 4.122], [10.702, 5.226, 4.382], [7.315, 6.805, 2.962], [1.966, 7.074, 2.596], [0.575, 9.913, 6.589], [8.759, 10.686, 10.8], [0.498, 7.391, 7.989], [10.559, 6.482, 10.406], [8.301, 7.524, 10.778], [3.164, 10.674, 5.11], [5.626, 5.804, 6.862], [10.762, 2.792, 2.796], [2.094, 7.086, 10.824], [4.45, 7.519, 4.34], [8.009, 5.578, 5.449], [9.342, 9.422, 8.277], [10.522, 9.268, 1.219], [9.847, 6.554, 1.873]], "Zn": [[4.618, 5.905, 5.24], [7.343, 0.398, 9.906], [4.455, 5.936, 8.461], [10.698, 10.974, 7.97]]}}, "structure_relaxed_by_dft": {"cubic_cell_side_angstrom": 11.027, "positions_angstrom": {"Ge": [[9.125, 5.872, 0.314], [2.097, 0.628, 4.239], [7.279, 6.314, 6.821], [1.494, 8.408, 6.908], [10.353, 1.951, 4.26], [6.156, 2.569, 7.72], [4.59, 0.48, 5.926], [6.706, 1.825, 1.747], [7.889, 9.586, 7.26], [9.381, 3.306, 1.792]], "Hf": [[6.172, 6.901, 10.786], [9.137, 6.31, 3.832]], "In": [[5.778, 8.232, 2.964], [6.394, 5.049, 2.241], [9.451, 3.489, 7.368], [1.32, 5.835, 9.229], [2.711, 0.532, 9.172], [2.016, 2.637, 1.169], [10.703, 10.875, 0.027], [8.272, 9.158, 1.101], [4.774, 9.275, 8.277], [0.551, 7.538, 1.076], [3.864, 3.22, 3.762], [3.163, 5.753, 0.892], [4.612, 10.273, 0.723], [4.83, 3.133, 10.347], [9.601, 7.492, 8.8], [1.496, 5.829, 4.246], [7.448, 10.996, 4.389], [2.798, 3.463, 6.988], [7.282, 3.45, 4.927], [10.512, 9.801, 4.737], [2.795, 8.727, 3.85], [0.365, 2.844, 9.58]], "O": [[0.35, 1.751, 0.34], [6.659, 1.739, 3.518], [5.74, 10.305, 5.342], [4.623, 3.316, 8.133], [1.194, 10.272, 3.526], [6.147, 8.732, 0.603], [7.281, 8.079, 6.574], [3.583, 1.977, 5.46], [4.74, 5.219, 10.342], [6.174, 0.577, 0.678], [6.689, 10.263, 8.346], [1.824, 2.132, 8.201], [9.863, 4.172, 0.361], [8.319, 4.185, 2.948], [4.194, 0.234, 7.628], [0.854, 1.628, 5.073], [9.899, 1.725, 8.433], [6.529, 2.098, 9.375], [9.246, 2.728, 5.377], [3.122, 8.391, 7.452], [2.8, 4.244, 2.288], [4.147, 9.566, 2.522], [9.567, 0.457, 3.767], [2.961, 4.635, 5.147], [1.838, 4.175, 10.654], [8.361, 5.981, 8.152], [0.86, 10.609, 9.407], [8.666, 10.548, 6.019], [3.456, 1.666, 10.9], [5.63, 3.201, 1.397], [2.8, 1.555, 2.892], [10.969, 4.43, 8.291], [5.026, 6.524, 1.512], [6.094, 1.708, 6.187], [7.42, 5.257, 0.317], [1.528, 7.73, 5.253], [3.778, 9.965, 9.977], [5.508, 7.473, 9.027], [9.676, 8.047, 4.378], [7.355, 9.646, 2.873], [7.411, 3.659, 7.134], [8.386, 1.972, 1.253], [2.738, 5.36, 7.832], [5.572, 4.365, 4.108], [10.669, 5.169, 4.428], [7.32, 6.802, 2.903], [1.952, 7.045, 2.575], [0.58, 9.923, 6.552], [8.706, 10.637, 10.77], [0.498, 7.39, 7.947], [10.539, 6.461, 10.349], [8.265, 7.478, 10.708], [3.167, 10.571, 5.127], [5.623, 5.758, 6.839], [10.773, 2.806, 2.764], [2.109, 7.096, 10.776], [4.411, 7.476, 4.326], [7.965, 5.542, 5.376], [9.322, 9.417, 8.275], [10.46, 9.228, 1.25], [9.849, 6.449, 1.848]], "Zn": [[4.586, 5.872, 5.24], [7.319, 0.43, 9.874], [4.444, 5.906, 8.418], [10.647, 11.007, 7.926]]}}, "run_times": ["melt and quench on the learned potential PET-MAD-S 1.6 (with VASP's single points, to correct its pressure), 6 runs (99 to 101 atoms): 2,632 to 6,649 s each on 16 vCPUs (AMD EPYC).", "r²SCAN+rVV10 relaxation in VASP, 6 runs (99 to 101 atoms): 1,302 to 7,431 s each on 16 vCPUs (AMD EPYC, Intel Xeon).", "r²SCAN response to a field in VASP, 4 runs (99 to 101 atoms): 2,714 to 5,339 s each on 16 vCPUs (AMD EPYC).", "r²SCAN+rVV10 force constants in VASP, 4 runs (99 to 101 atoms): 1,429 to 2,501 s each on 16 vCPUs (AMD EPYC, Intel Xeon).", "r²SCAN+rVV10 elastic constants in VASP, 6 runs (99 to 101 atoms): 2,895 to 5,117 s each on 16 vCPUs (AMD EPYC, Intel Xeon).", "HSE06 levels in VASP, 4 runs (99 to 101 atoms): 366 to 567 s each on 16 vCPUs (AMD EPYC).", "r²SCAN optical spectrum in VASP, 4 runs (99 to 101 atoms): 1,583 to 2,703 s each on 16 vCPUs (AMD EPYC, Intel Xeon)."]}